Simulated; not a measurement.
{"formula": "Ca5Mg2Zn", "space_group": "Pbam", "property": "electric field gradients and quadrupole couplings", "method": {"name": "r²SCAN", "program": "dft", "known_error": "In our tests on 74 crystals, 83 quadrupole couplings of various elements lay typically 10% from the measured ones, and within 25% four times in five, though small ones can be far off."}, "notes": ["The gradients are for atoms at rest. Vzz is the tensor's principal value of largest size. A coupling is the size of eQVzz/h, for the isotope's tabulated quadrupole moment Q (Stone, IAEA, INDC(NDS)-0833, 2021). A site's number counts its element's sites in the structure's order."], "caution": "Some of these results are doubtful; see the notes after them.", "structure": {"cell": {"a": 7.044, "b": 13.499, "c": 5.458}, "sites": [["Ca", "2a", 0, 0, 0], ["Ca", "4g", 0.1089, 0.2797, 0], ["Ca", "4h", 0.1668, 0.5987, 0.5], ["Mg", "4h", 0.1467, 0.8594, 0.5], ["Zn", "2c", 0, 0.5, 0]], "relaxed_in": "r²SCAN", "starting_structure": "a calculated one from the Alexandria database"}, "values": {"sites": {"Ca1": {"Vzz_1e21_V_per_m2": 0.85, "asymmetry": 0.75, "isotope": "43Ca", "quadrupole_coupling_size_MHz": 0.84, "highest_NQR_line_MHz": 0.169}, "Ca2": {"Vzz_1e21_V_per_m2": -0.88, "asymmetry": 0.83, "isotope": "43Ca", "quadrupole_coupling_size_MHz": 0.869, "highest_NQR_line_MHz": 0.172}, "Ca3": {"Vzz_1e21_V_per_m2": -0.5, "asymmetry": 0.53, "isotope": "43Ca", "quadrupole_coupling_size_MHz": 0.49, "highest_NQR_line_MHz": 0.102}, "Mg": {"Vzz_1e21_V_per_m2": -0.31, "asymmetry": 0.84, "isotope": "25Mg", "quadrupole_coupling_size_MHz": 1.49, "highest_NQR_line_MHz": 0.403}, "Zn": {"Vzz_1e21_V_per_m2": 3.11, "asymmetry": 0.01, "Vzz_axis": "at 26° to its shortest bond (to Ca)", "isotope": "67Zn", "quadrupole_coupling_size_MHz": 9.16, "highest_NQR_line_MHz": 2.75}}}, "ground_state": {"method": "r²SCAN", "program": "dft", "energy_above_hull_meV_per_atom": 42, "magnetic_order": "none"}, "notes_on_the_results": {"notes": ["Among the atoms of Zn, Vzz lies along 2 different directions.", "At Ca1, Ca2, Ca3 and Mg, a coarser mesh of k-points may change the gradient by up to a quarter, or by 0.04 × 10²¹ V/m² where it is small.", "Where the asymmetry is near 1, Vzz's sign and axis say little."]}, "run_times": {"this_property": ["r²SCAN single point with electric field gradients, 2 runs (16 atoms): 19 s (180 k-points) and 32 s (378 k-points) on 16 vCPUs (Intel Xeon)."]}}